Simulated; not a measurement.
{"material": "amorphous Si₈₆Al₁₄ oxynitride with 84% N", "family": "silicate glasses and oxynitrides", "design": {"base": "Si", "second": "Al", "second_percent": 14, "third": null, "third_percent": 0, "fourth": null, "fourth_percent": 0, "nitrogen": 84}, "nominal_atomic_percent": {"Al": 5.93, "N": 48.39, "O": 9.22, "Si": 36.45}, "method": "One cell of this glass, which learned potentials quenched from the melt and DFT then relaxed. One cell's values scatter about the glass's. Springs kept the hot anions from pairing. So fast a quench leaves more disorder than a real glass has, and the composition may really crystallise or unmix. VASP then calculated the cells in r²SCAN+rVV10 at one k-point, without spin. A cell counts as relaxed if no force is over 0.15 eV/Å. A learned potential proposes how the ions follow a strain or a field, and directions in which it slides are pinned. That can leave one cell's modulus a fifth too high. The moduli are Voigt's averages, an upper bound. Neighbours are counted within 1.32 times the cation's usual distance to its three nearest anions, and their means are over the cations. The mean bond length averages each kind of bond's median. The formation energy is from the elements' crystals and molecules, whose runs had their own cutoff and k-meshes, with no correction. The electrons' responses are plain r²SCAN's. The spectrum is of independent electrons on a finer mesh, with the empty bands raised by HSE06's shift. Tauc's line is fitted where α is 30,000 to 200,000 per cm, and no gap is given where it ends well below the cells' lowest transitions. The index is at 633 nm, from ε∞ in a finite field, with that spectrum's dispersion.", "check_against_measurements": {"summary": "Against measurements on dense films and bulk glasses of oxides and oxynitrides, this method's mean error, and its root-mean-square error in a change, were: density 1% low and 5% (45 cases); Young's modulus 18% low and 21% (29 cases); index 1% high and 3% (34 cases); dielectric constant κ 3% low and 37% (76 cases); Tauc gap 13% low and 23% (31 cases, and 1 with no value). Over amorphous materials of all sorts, they were 1% high and 2% for 50 bond lengths, and 1% high and 13% for 53 coordination numbers. No formation energy or thermal conductivity was compared.", "properties": {"density": {"bar": "met", "least_change_taken_as_resolved": "12%"}, "Young's modulus": {"bar": "missed, with an error in a change of 21% (23% among films), against a bar of 11% and 64% for predicting no change", "least_change_taken_as_resolved": "26%"}, "refractive index": {"bar": "missed, with an error in a change of 4.1% among films, against a bar of 3.5% and 19% for predicting no change", "least_change_taken_as_resolved": "7%"}, "dielectric constant κ": {"bar": "missed, with an error in a change of 37% (45% among films), against a bar of 15% and 90% for predicting no change", "least_change_taken_as_resolved": "45%"}, "Tauc gap": {"bar": "missed, with an error in a change of 23%, against a bar of 9% and 39% for predicting no change", "least_change_taken_as_resolved": "26%"}, "mean bond length": {"bar": "missed, with an error in a change of 2.7% among films, against a bar of 2% and 22% for predicting no change", "least_change_taken_as_resolved": "4%"}, "mean coordination number": {"bar": "missed, with an error in a change of 13% (15% among films), against a bar of 10% and 69% for predicting no change", "least_change_taken_as_resolved": "17%"}}}, "atoms_in_the_cell": {"Al": 6, "N": 48, "O": 9, "Si": 36}, "density_g_per_cm3": 3.041, "youngs_modulus_gpa": 239.674, "mean_coordination": 4.071, "mean_bond_length_angstrom": 1.76, "formation_energy_ev_per_atom": -1.358, "static_dielectric_constant": 8.621, "refractive_index": 1.98, "tauc_gap_ev": 4.834, "bulk_modulus_gpa": 162.369, "shear_modulus_gpa": 95.565, "electronic_dielectric_constant": 3.819, "hse06_gap_between_levels_at_gamma_ev": 4.296, "failures": [], "structure_from_the_learned_potential": {"cubic_cell_side_angstrom": 10.29, "positions_angstrom": {"Al": [[2.622, 0.905, 2.461], [0.246, 4.357, 8.207], [10.257, 9.392, 5.901], [0.12, 8.628, 0.35], [4.815, 2.713, 2.64], [9.234, 5.986, 10.141]], "N": [[9.838, 2.76, 5.141], [3.734, 4.708, 7.246], [4.476, 7.247, 0.918], [8.524, 1.423, 2.918], [5.555, 9.896, 7.615], [3.415, 10.265, 5.996], [5.507, 3.891, 4.195], [7.408, 2.305, 5.411], [7.905, 4.158, 2.455], [1.38, 3.103, 7.364], [1.901, 2.637, 0.228], [4.707, 2.719, 9.329], [9.28, 9.203, 1.69], [9.029, 3.465, 7.483], [3.207, 9.678, 3.346], [9.383, 7.611, 6.535], [0.09, 6.216, 4.222], [6.45, 1.97, 1.402], [9.686, 6.672, 1.484], [1.496, 8.43, 5.119], [3.07, 0.636, 8.743], [5.907, 6.771, 7.028], [0.258, 0.26, 9.64], [7.981, 5.189, 5.162], [1.993, 8.655, 0.068], [4.987, 4.166, 1.318], [10.059, 7.49, 9.114], [5.961, 6.325, 3.482], [2.702, 5.617, 0.288], [5.097, 1.284, 4.004], [4.045, 1.136, 1.254], [8.126, 9.24, 8.494], [8.06, 7.71, 3.818], [0.858, 0.806, 2.061], [1.886, 7.314, 2.404], [1.159, 5.72, 7.26], [7.678, 1.335, 8.702], [9.943, 0.679, 7.008], [7.94, 6.234, 8.78], [9.601, 10.249, 4.472], [6.433, 4.047, 7.603], [1.362, 8.878, 7.584], [4.768, 2.163, 6.659], [0.118, 4.652, 9.944], [5.5, 8.814, 5.052], [3.719, 7.837, 7.082], [6.001, 9.707, 0.038], [5.925, 9.186, 2.452]], "O": [[2.06, 4.167, 5.01], [2.903, 2.626, 3.076], [5.314, 5.586, 9.389], [1.12, 4.554, 2.261], [7.26, 7.379, 1.079], [7.315, 3.688, 9.924], [9.325, 2.333, 0.68], [3.378, 5.141, 3.031], [3.88, 6.198, 5.161]], "Si": [[5.867, 8.249, 0.996], [4.646, 5.412, 3.988], [6.471, 5.687, 8.232], [4.396, 10.113, 4.52], [7.054, 4.883, 3.656], [5.673, 0.382, 1.447], [0.51, 6.201, 2.678], [4.827, 3.458, 7.746], [5.338, 8.421, 6.742], [1.808, 9.754, 9.048], [2.743, 7.341, 0.835], [4.438, 5.542, 0.481], [0.616, 7.26, 7.605], [9.155, 0.371, 8.465], [8.606, 7.664, 8.161], [2.257, 4.062, 3.444], [8.763, 1.492, 4.578], [6.707, 10.15, 8.839], [5.875, 3.188, 0.283], [8.981, 6.65, 4.948], [3.41, 1.796, 10.035], [0.08, 2.278, 6.688], [2.15, 8.432, 3.609], [2.127, 4.432, 6.616], [8.46, 3.666, 5.773], [9.682, 0.165, 2.762], [6.338, 8.04, 3.769], [8.52, 7.763, 2.136], [4.186, 0.677, 7.335], [8.116, 2.629, 1.84], [1.531, 4.355, 0.461], [2.566, 8.833, 6.359], [7.629, 3.037, 8.425], [5.702, 2.374, 5.165], [4.243, 6.264, 6.738], [0.473, 1.573, 0.588]]}}, "structure_relaxed_by_dft": {"cubic_cell_side_angstrom": 10.28, "positions_angstrom": {"Al": [[2.621, 0.904, 2.465], [0.247, 4.353, 8.193], [10.242, 9.375, 5.897], [0.12, 8.625, 0.348], [4.804, 2.714, 2.639], [9.241, 5.985, 10.117]], "N": [[9.829, 2.751, 5.131], [3.731, 4.708, 7.253], [4.471, 7.247, 0.913], [8.515, 1.422, 2.913], [5.556, 9.894, 7.6], [3.411, 10.259, 5.982], [5.494, 3.898, 4.205], [7.398, 2.304, 5.401], [7.884, 4.153, 2.457], [1.38, 3.097, 7.367], [1.904, 2.624, 0.227], [4.713, 2.71, 9.324], [9.258, 9.195, 1.677], [9.024, 3.457, 7.476], [3.207, 9.658, 3.334], [9.379, 7.606, 6.522], [0.109, 6.193, 4.225], [6.449, 1.966, 1.395], [9.676, 6.66, 1.48], [1.489, 8.426, 5.113], [3.076, 0.635, 8.734], [5.897, 6.772, 7.041], [0.26, 0.257, 9.628], [7.977, 5.185, 5.155], [1.992, 8.654, 0.062], [4.977, 4.163, 1.325], [10.058, 7.479, 9.104], [5.939, 6.319, 3.482], [2.7, 5.61, 0.293], [5.09, 1.29, 4.0], [4.042, 1.133, 1.255], [8.121, 9.229, 8.488], [8.054, 7.683, 3.805], [0.859, 0.797, 2.061], [1.877, 7.305, 2.394], [1.159, 5.715, 7.249], [7.676, 1.335, 8.682], [9.938, 0.673, 6.999], [7.939, 6.224, 8.773], [9.57, 10.227, 4.469], [6.431, 4.044, 7.597], [1.357, 8.879, 7.57], [4.755, 2.17, 6.651], [0.113, 4.625, 9.931], [5.497, 8.806, 5.043], [3.708, 7.84, 7.08], [6.001, 9.705, 0.034], [5.932, 9.181, 2.448]], "O": [[2.064, 4.14, 5.014], [2.896, 2.625, 3.063], [5.319, 5.572, 9.395], [1.107, 4.543, 2.257], [7.245, 7.369, 1.072], [7.309, 3.681, 9.916], [9.316, 2.321, 0.681], [3.36, 5.141, 3.033], [3.866, 6.196, 5.171]], "Si": [[5.862, 8.25, 0.989], [4.626, 5.414, 3.993], [6.47, 5.679, 8.233], [4.391, 10.105, 4.509], [7.039, 4.884, 3.657], [5.669, 0.386, 1.446], [0.506, 6.192, 2.673], [4.823, 3.458, 7.744], [5.329, 8.421, 6.734], [1.812, 9.748, 9.029], [2.739, 7.34, 0.833], [4.433, 5.54, 0.494], [0.622, 7.259, 7.591], [9.153, 0.37, 8.455], [8.601, 7.653, 8.152], [2.241, 4.056, 3.443], [8.748, 1.486, 4.573], [6.707, 10.145, 8.824], [5.869, 3.195, 0.289], [8.982, 6.637, 4.934], [3.416, 1.789, 10.027], [0.084, 2.272, 6.679], [2.142, 8.418, 3.601], [2.129, 4.424, 6.615], [8.455, 3.66, 5.765], [9.663, 0.157, 2.756], [6.332, 8.025, 3.764], [8.507, 7.749, 2.124], [4.181, 0.681, 7.323], [8.107, 2.629, 1.841], [1.53, 4.341, 0.452], [2.558, 8.833, 6.348], [7.622, 3.036, 8.415], [5.693, 2.376, 5.162], [4.231, 6.268, 6.75], [0.476, 1.566, 0.589]]}}, "run_times": ["melt and quench on the learned potential PET-MAD-S 1.6 (with VASP's single points, to correct its pressure), 6 runs (99 to 104 atoms): 7,105 to 8,020 s each on 4 vCPUs (AMD EPYC).", "r²SCAN+rVV10 relaxation in VASP, 6 runs (99 to 104 atoms): 218 to 366 s each on 16 vCPUs (AMD EPYC).", "r²SCAN response to a field in VASP, 4 runs (99 atoms): 428 to 1,128 s each on 16 vCPUs (AMD EPYC, Intel Xeon).", "r²SCAN+rVV10 force constants in VASP, 4 runs (99 atoms): 441 to 851 s each on 16 vCPUs (AMD EPYC).", "r²SCAN+rVV10 elastic constants in VASP, 6 runs (99 to 104 atoms): 428 to 923 s each on 16 vCPUs (AMD EPYC, Intel Xeon).", "HSE06 levels in VASP, 4 runs (99 atoms): 77 to 220 s each on 16 vCPUs (AMD EPYC).", "r²SCAN optical spectrum in VASP, 4 runs (99 atoms): 255 to 506 s each on 16 vCPUs (AMD EPYC)."]}